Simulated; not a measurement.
{"formula": "MnFe14Si", "space_group": "Cmmm", "property": "plasma frequency and Fermi velocity", "method": {"name": "r²SCAN", "program": "The DFT code and BoltzTraP2 26.3.1", "known_error": "In our tests on 28 metals, its plasma frequencies missed the measured ones by 13% in the median and were mostly too high, most of all in the magnets Fe and FeSn, at 1.7 and 2.6 times the measured."}, "notes": ["BoltzTraP2 interpolated the bands from 1281 irreducible k-points. The sums over the Fermi surface are at 300 K, without spin–orbit coupling. The plasma frequency is Drude's, unscreened. All electrons are taken to have one mean free path λ, which isn't calculated. Correlations that make electrons heavier are left out.", "These are the figures of the magnetic order that is given, and can change much with that order.", "The remaining notes are on the crystal's structure and ground state.", "r²SCAN puts the magnetic metals Cr, Fe and Co too low in energy beside many of their compounds, so one that has been made can seem unstable, most of all where that element is among its competing phases.", "r²SCAN can give a metal moments that are too large, or that the real one lacks, and can choose the wrong order."], "values": {"plasma_frequency_eV": 4.08, "rms_fermi_velocity_1e5_m_per_s": 3.47, "resistivity_times_mean_free_path_1e-16_ohm_m2": 12.2, "lowest_plasma_frequency_eV": 3.9, "highest_plasma_frequency_eV": 4.39, "resistivity_times_mean_free_path_along_best_axis_1e-16_ohm_m2": 9.94, "resistivity_times_mean_free_path_along_worst_axis_1e-16_ohm_m2": 14.3, "spin_polarisation_of_current_percent": 41}, "structure": {"cell": {"a": 5.75, "b": 8.072, "c": 8.079}, "sites": [["Mn", "2a", 0, 0, 0], ["Fe", "2c", 0.5, 0, 0.5], ["Fe", "2d", 0, 0, 0.5], ["Fe", "4e", 0.25, 0.25, 0], ["Fe", "4f", 0.25, 0.25, 0.5], ["Fe", "8n", 0, 0.2502, 0.2464], ["Fe", "8o", 0.2511, 0, 0.254], ["Si", "2b", 0.5, 0, 0]], "relaxed_in": "r²SCAN", "starting_structure": "a calculated one from the Alexandria database"}, "ground_state": {"method": "r²SCAN", "program": "dft", "energy_above_hull_meV_per_atom": 37, "magnetic_order": "ferromagnetic"}, "notes_on_the_results": {"notes": ["The plasma frequency is 4.39 eV along a, 3.94 along c and 3.90 along b, with a root mean square of 4.08.", "The resistivity times λ is 9.94 × 10⁻¹⁶ Ω m² along a, 13.2 along b and 14.3 along c, with a harmonic mean of 12.2.", "The mean plasma frequency is 3.43 eV for the majority spin and 2.22 eV for the minority spin, which add in squares. In these sums the two spins have 0.18 and 0.44 states per eV and atom, with root-mean-square velocities of 5.43 and 2.23 × 10⁵ m/s. With one relaxation time, the current's spin polarisation is 41%, in favour of the majority spin."]}, "run_times": {"this_property": ["r²SCAN single point with band energies, 15 runs (16 atoms, 1,152 k-points, spin-polarised): from 66 s (bands at 160 k-points) to 1.9 min (bands at 257 k-points) on 16 vCPUs (AMD EPYC), summing to 21 min.", "BoltzTraP2, band interpolation and Boltzmann transport, 4 runs (16 atoms): from 10 s (25 bands, 78 irreducible k-points) to 18 s (26 bands, 1,281 irreducible k-points) on 4 vCPUs, summing to 55 s.", "Together these used 5.7 vCPU-hours."]}}